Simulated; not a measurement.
{"formula": "U2RuC2", "space_group": "I4/mmm", "property": "electric field gradients and quadrupole couplings", "method": {"name": "r²SCAN", "program": "dft", "known_error": "In our tests on 74 crystals, none a known magnet or with a U, 83 quadrupole couplings lay typically 10% from the measured ones, but small ones can be far off, and in four salts with nearly degenerate d orbitals Fe's Mössbauer splittings were mostly 1.6 to 3 times too large."}, "notes": ["The gradients are for atoms at rest. Vzz is the tensor's principal value of largest size. A coupling is the size of eQVzz/h, for the isotope's tabulated quadrupole moment Q (Stone, IAEA, INDC(NDS)-0833, 2021).", "Spin–orbit coupling is left out, which can move the gradients at and beside U. In our tests it moved some heavy elements' by next to nothing, and Bi's in Bi₂Se₃ by over half.", "The gradients are those of the magnetic state, whose order, uneven filling of the orbitals or slight distortion can give a site a gradient or an asymmetry that the structure's symmetry forbids. Where it makes a site's atoms differ, the largest is given. An NQR line leaves out the hyperfine field of that order, which would split it.", "The remaining notes are on the crystal's structure and ground state.", "A partly filled 5f shell has several states in r²SCAN, and a calculation can end in one that is up to 0.1 eV per atom above the lowest, with another gap and another ranking of the magnetic orders. In our tests, r²SCAN's volumes for metals with moments on uranium ran from 4% too small to 7% too large. In our tests against measurement, r²SCAN bound uranium's carbides too weakly, by 0.05 to 0.3 eV per atom, and most where they have least carbon.", "DFT can miss strong correlation in the 5f bands of uranium, so the real states at the Fermi level may be quite different.", "r²SCAN can give a metal moments that are too large, or that the real one lacks, and can choose the wrong order."], "caution": "Some of these results are doubtful; see the notes after them.", "structure": {"cell": {"a": 3.429, "c": 12.67}, "sites": [["U", "4e", 0, 0, 0.3551], ["Ru", "2a", 0, 0, 0], ["C", "4e", 0, 0, 0.1713]], "relaxed_in": "r²SCAN", "starting_structure": "a calculated one from the Materials Project"}, "values": {"sites": {"U": {"Vzz_1e21_V_per_m2": null}, "Ru": {"Vzz_1e21_V_per_m2": -16.3, "asymmetry": 0.0, "Vzz_axis": "along c (towards a neighbouring C)", "isotope": "101Ru", "quadrupole_coupling_size_MHz": 181, "highest_NQR_line_MHz": 54.4}, "C": {"Vzz_1e21_V_per_m2": 0.2, "asymmetry": 0.0}}}, "ground_state": {"method": "r²SCAN", "program": "dft", "energy_above_hull_meV_per_atom": 0, "magnetic_order": "antiferromagnetic"}, "notes_on_the_results": {"notes": ["In 10²¹ V/m², Vzz comes out as +12.7 (asymmetry 0.00) at U. That isn't given as a value, since the f shell may be partly filled, and this calculation can't be relied on for which of its orbitals are filled.", "By Löwdin's projections, Ru's d orbitals hold 7.15 electrons, and dxy + dx²−y² − (dxz + dyz)/2 − dz² is +0.31, with z along the axis of Vzz. These counts move charge from anions to cations, so they compare only between sites with like neighbours, and to about 0.03 electron. A positive imbalance makes Vzz more positive, but uneven p orbitals, which aren't counted, often outweigh it.", "At C, a coarser mesh of k-points may change the gradient by up to a quarter, or by 0.04 × 10²¹ V/m² where it is small.", "The remaining notes are on the crystal's structure and ground state.", "The ground state's moments on uranium are the spins alone, without the orbital moments that spin–orbit coupling brings. The real moments on uranium, and their order, may be quite different, and in many such metals they vanish."]}, "run_times": {"this_property": ["r²SCAN single point with electric field gradients, 2 runs (10 atoms, spin-polarised): 60 s (1,352 k-points) and 2.2 min (2,704 k-points) on 16 vCPUs (AMD EPYC).", "r²SCAN single point (10 atoms, 576 k-points, spin-polarised): 98 s on 4 vCPUs (AMD EPYC).", "Together these used 58 vCPU-minutes."]}}